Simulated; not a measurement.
{"formula": "Co(C2H8N2)(C2O4)", "space_group": "P-1", "property": "band gap", "method": {"name": "HSE06, without phonons or spin–orbit coupling", "program": "dft", "known_error": "In our tests on 44 magnetic insulators of 3d metals, HSE06 missed the measured gap, mostly an edge of absorption, by 0.7 eV on average, and was usually too wide."}, "notes": ["Whether the gap is direct is judged in the zone of the magnetic cell, which is twice as large as the crystal's primitive cell and folds its bands.", "Excitations within a partly filled d shell can absorb light far below this gap.", "The remaining notes are on the crystal's structure and ground state.", "r²SCAN+rVV10 can choose the wrong magnetic order, or give one to a crystal that really has none."], "values": {"band_gap_eV": 3.73, "gap_type": "indirect", "least_direct_gap_eV": 3.96}, "structure": {"cell": {"a": 5.409, "b": 5.468, "c": 5.745, "alpha": 105.33, "beta": 94.31, "gamma": 101.52}, "sites": [["N", "2i", 0.3023, 0.1369, 0.2997], ["H", "2i", 0.2245, 0.8592, 0.4902], ["H", "2i", 0.2514, 0.2725, 0.4353], ["H", "2i", 0.4218, 0.7884, 0.2599], ["H", "2i", 0.4575, 0.2323, 0.2418], ["Co", "1a", 0, 0, 0], ["C", "2i", 0.0974, 0.493, 0.9083], ["C", "2i", 0.3817, 0.9427, 0.4061], ["O", "2i", 0.1632, 0.6895, 0.8332], ["O", "2i", 0.1752, 0.2869, 0.847]], "relaxed_in": "r²SCAN+rVV10", "starting_structure": "a measured one from the Crystallography Open Database"}, "ground_state": {"method": "r²SCAN+rVV10", "program": "dft", "energy_above_hull_meV_per_atom": 104, "band_gap_eV": 1.85, "magnetic_order": "antiferromagnetic"}, "notes_on_the_results": {"notes": ["The remaining notes are on the crystal's structure and ground state.", "The crystal's relaxation began in space group C2/m with 19 atoms in the primitive cell, and didn't keep that symmetry."]}, "run_times": {"this_property": ["HSE06 single point with band energies (38 atoms, 24 k-points, bands at 7 k-points, spin-polarised): 1.7 min on 16 vCPUs (AMD EPYC)."]}}